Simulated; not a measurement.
{"formula": "Sr2ZnBiP", "space_group": "P2_1/m", "property": "self-trapping of a carrier as a small polaron", "of": {"carrier": "electron"}, "method": {"name": "r²SCAN+rVV10 supercell at one k-point, searched from several distortions in PBEsol, with the carrier's self-interaction avoided by taking its energy from an orbital of the distorted, neutral cell and its forces from a run with a twentieth of it", "program": "VASP 6.6.1, with our DFT code for the permittivities", "known_error": "In 34 cases in oxides and halides, of which only three were free holes, it agreed with measurement on whether a carrier traps itself."}, "notes": ["A starting distortion around a single atom was calculated for Sr and Zn, and for no other element.", "Only a few of the crystal's bonds and sites were distorted, so a trap elsewhere isn't ruled out.", "The values leave out spin–orbit coupling.", "The remaining notes are on the crystal's structure and ground state.", "Without spin–orbit coupling, the gap in r²SCAN+rVV10 of a compound of Pb, Bi or Po can be far wider than the real one, as it is in PbTe and Bi₂Te₃.", "With spin–orbit coupling a gap in r²SCAN+rVV10 is usually too narrow, so it needn't be nearer the real one than the gap without."], "structure": {"cell": {"a": 7.585, "b": 4.484, "c": 9.378, "beta": 106.74}, "sites": [["Sr", "2e", 0.1946, 0.25, 0.3932], ["Sr", "2e", 0.2259, 0.25, 0.9733], ["Zn", "2e", 0.5191, 0.25, 0.74], ["Bi", "2e", 0.6938, 0.25, 0.3014], ["P", "2e", 0.8286, 0.25, 0.8235]], "relaxed_in": "r²SCAN+rVV10", "starting_structure": "a calculated one from the Alexandria database"}, "values": {"trapping_energy_eV": 0.0}, "ground_state": {"method": "r²SCAN+rVV10", "program": "our DFT code", "energy_above_hull_meV_per_atom": 3, "magnetic_order": "none"}, "notes_on_the_results": {"notes": ["The supercell has 50 atoms, and its images lie 11.2 Å apart. In that cell, at one mean-value k-point, away from Γ, VASP relaxed four starting distortions with PBEsol, in which none bound the electron, and then the likeliest of them with r²SCAN+rVV10. In r²SCAN+rVV10, at that k-point, the undistorted cell's lowest empty orbital is 52% on Sr, 31% on Zn and 14% on Bi, counting only what lies within spheres about the atoms, which would miss much of it if it is s-like.", "No self-trapped electron was found. From the likeliest starting structure it spread too far to count as localised in both functionals, even when the forces that it exerts on the atoms were artificially increased. So the trapping energy is given as 0. A large polaron, wider than the cell, isn't ruled out."]}, "run_times": {"this_property": ["Our DFT code, r²SCAN single point, 2 runs (10 atoms): 10 s (36 k-points) and 22 s (120 k-points) on 4 vCPUs (AMD EPYC).", "Our DFT code, r²SCAN single point with band energies (10 atoms, 72 k-points, bands at 134 k-points): 13 s on 16 vCPUs (AMD EPYC).", "Our DFT code, r²SCAN single point with band energies, 2 runs (10 atoms, 72 k-points): 16 s (bands at 16 k-points) and 16 s (bands at 15 k-points) on 4 vCPUs (AMD EPYC).", "Our DFT code, r²SCAN DFPT Γ-point phonons, permittivity and Born charges with their ground state (10 atoms, 120 k-points, further k-points of its own for the field's response): 1.9 min on 16 vCPUs (AMD EPYC)."]}}